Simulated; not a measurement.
{"formula": "GeO2", "space_group": "P4_2/mnm", "property": "spin–orbit splittings at the band edges", "method": {"name": "r²SCAN with spin–orbit coupling", "program": "dft", "known_error": "In our tests on 11 semiconductors with no atom heavier than tellurium, r²SCAN's split-off energies were typically 5% under the measured ones (in Carrier and Wei, arXiv:cond-mat/0403409), while its gaps are usually too narrow, and its spin splittings have had only one test against measurement (Sakano et al., arXiv:1205.3005)."}, "notes": ["The bands, and so the gap, were made self-consistent with spin–orbit coupling, with no atom moved.", "The crystal has an inversion, which with time reversal keeps every level twofold, so no band's spins are split.", "The remaining notes are on the crystal's structure and ground state.", "The gap in r²SCAN is typically 20 to 30% too narrow, by our tests."], "values": {"r²SCAN_gap_without_the_coupling_eV": 2.51, "r²SCAN_gap_with_the_coupling_eV": 2.52, "valence_top_at": "Γ", "conduction_bottom_at": "Γ", "valence_spin_splitting_meV": 0, "valence_spin_splitting_coefficient_α_eV_Å": 0, "conduction_spin_splitting_meV": 0, "conduction_spin_splitting_coefficient_α_eV_Å": 0}, "measured": ["The measured band gap is 4.68 eV, at 10 K, by optical absorption, taken here to be of the form with space group P4_2/mnm (quoted by Niedermeier et al., arXiv:2011.08928, 2020).", "A measured gap includes the effects of vibrations and of spin–orbit coupling, which usually narrow it, and an optical one is lower again by the exciton's binding. Where the gap is indirect, a value that isn't said to be direct or indirect may be the lowest direct gap.", "Measured: band gap 4.68 eV (rutile).", "Measured: band gap 4.6 eV (rutile, single crystal, spectroscopic ellipsometry)."], "structure": {"cell": {"a": 4.411, "c": 2.87}, "sites": [["Ge", "2a", 0, 0, 0], ["O", "4f", 0.306, 0.306, 0]], "relaxed_in": "r²SCAN", "starting_structure": "a calculated one from the Materials Project"}, "ground_state": {"method": "r²SCAN", "program": "dft", "energy_above_hull_meV_per_atom": 0, "magnetic_order": "none"}, "notes_on_the_results": {"notes": ["Without the coupling, neither edge is a threefold level that lies clear of the other bands, so no split-off energy is given.", "The remaining notes are on the crystal's structure and ground state.", "The crystal's relaxation began in space group Pnnm with 6 atoms in the primitive cell, and ended within 0.03 Å of the higher symmetry of space group P4_2/mnm."]}, "run_times": {"this_property": ["r²SCAN+SOC single point with band energies (6 atoms, 160 k-points, with a search for the band edges): 6 s on 16 vCPUs (AMD EPYC)."]}}